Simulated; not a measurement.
{"formula": "CaAu2Al", "space_group": "R-3m", "property": "plasma frequency and Fermi velocity", "method": {"name": "r²SCAN", "program": "The DFT code and BoltzTraP2 26.3.1", "known_error": "In our tests on 28 metals, its plasma frequencies missed the measured ones by 13% in the median and were mostly too high, most of all in the magnets Fe and FeSn, at 1.7 and 2.6 times the measured."}, "notes": ["BoltzTraP2 interpolated the bands from 264 irreducible k-points. The sums over the Fermi surface are at 300 K, without spin–orbit coupling. The plasma frequency is Drude's, unscreened. All electrons are taken to have one mean free path λ, which isn't calculated. Correlations that make electrons heavier are left out."], "caution": "The crystal's structure or ground state is in some doubt; see the notes after the results.", "values": {"plasma_frequency_eV": 6.62, "rms_fermi_velocity_1e5_m_per_s": 9.28, "resistivity_times_mean_free_path_1e-16_ohm_m2": 11.1, "lowest_plasma_frequency_eV": 3.93, "highest_plasma_frequency_eV": 7.61, "resistivity_times_mean_free_path_along_best_axis_1e-16_ohm_m2": 8.71, "resistivity_times_mean_free_path_along_worst_axis_1e-16_ohm_m2": 25.2}, "structure": {"cell": {"a": 4.452, "c": 15.149}, "sites": [["Ca", "3a", 0, 0, 0], ["Au", "6c", 0, 0, 0.2075], ["Al", "3b", 0, 0, 0.5]], "relaxed_in": "r²SCAN", "starting_structure": "a calculated one from the Alexandria database"}, "ground_state": {"method": "r²SCAN", "program": "dft", "energy_above_hull_meV_per_atom": 69, "magnetic_order": "none"}, "notes_on_the_results": {"notes": ["The plasma frequency is 7.61 eV in the ab plane and 3.93 along c, with a root mean square of 6.62. On their own k-mesh, these sums have 0.42 states per eV and atom at the Fermi level.", "The resistivity times λ is 8.71 × 10⁻¹⁶ Ω m² in the ab plane and 25.2 along c, with a harmonic mean of 11.1.", "The remaining notes are on the crystal's structure and ground state.", "The crystal lies 69 meV per atom above another structure of this formula, one from our own calculations in space group Pnma."]}, "run_times": {"this_property": ["r²SCAN single point with band energies, 3 runs (4 atoms, 675 k-points): from 14 s (bands at 101 k-points) to 23 s (bands at 320 k-points) on 4 vCPUs (Intel Xeon), summing to 59 s.", "BoltzTraP2, band interpolation and Boltzmann transport, 2 runs (4 atoms, 3 bands): 8 s (101 irreducible k-points) and 8 s (264 irreducible k-points) on 4 vCPUs (AMD EPYC).", "Together these used 5.0 vCPU-minutes."]}}